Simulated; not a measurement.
{"formula": "Ca2La2Y", "space_group": "P-3m1", "property": "magnetic moments under pressure", "method": {"name": "r²SCAN, from cells of slightly less and more volume with the shape and atoms relaxed, at 0 K", "program": "dft", "known_error": "In our tests of r²SCAN on three strongly magnetic metals, the net moment's fall with pressure was within 12% of the measured one in two of them, but three times too small in YFe₂, and in 29 crystals whose d ln m/d ln V was 1 or more, another meta-GGA found no magnetic order in half, and typically differed by a factor of two in the rest."}, "notes": ["The remaining notes are on the crystal's structure and ground state.", "r²SCAN can give a metal moments that are too large, or that the real one lacks, and can choose the wrong order."], "caution": "Some of these results are doubtful; see the notes after them.", "values": {"log_moment_slope_with_log_volume": 0.63, "hydrostatic_bulk_modulus_GPa": 23.6}, "structure": {"cell": {"a": 3.798, "c": 15.76}, "sites": [["Ca", "2d", "1/3", "2/3", 0.3948], ["La", "2d", "1/3", "2/3", 0.8121], ["Y", "1a", 0, 0, 0]], "relaxed_in": "r²SCAN", "starting_structure": "a calculated one from the Alexandria database"}, "ground_state": {"method": "r²SCAN", "program": "dft", "energy_above_hull_meV_per_atom": 17, "magnetic_order": "antiferromagnetic"}, "notes_on_the_results": {"notes": ["Those differ slightly, which adds to the error of any difference between the runs, and can by itself fail a check.", "With 2% less and more volume (steps of 0.02 in ln V), and the shape and atoms relaxed, in the same magnetic order, the pressure changes by +0.48 and −0.46 GPa, which is a bulk modulus of 23.6 GPa. Each 1% of volume changes a by 0.31% and c by 0.38%.", "The integral of the spin density's size, which is 0.62 μB per atom, changes by −1.36% when squeezed and by +1.17% when stretched, so d ln m/d ln V is 0.63.", "Its elastic constants didn't settle whether the structure is mechanically stable, and these results are for it with its symmetry kept.", "The remaining notes are on the crystal's structure and ground state.", "In its magnetic order, a distortion shifts atoms by up to 0.01 Å, which is averaged out in the structure that is given."]}, "run_times": {"this_property": ["r²SCAN relaxation in a fixed cell, with its SCF unconverged, 3 runs (20 atoms, 169 k-points, spin-polarised): 3.5 to 5.0 min each on 16 vCPUs (Intel Xeon), summing to 13 min.", "r²SCAN relaxation in a fixed cell, 3 runs (20 atoms, 169 k-points, spin-polarised): from 7.8 min (1 step) to 11 min (2 steps) on 32 vCPUs (Intel Xeon), summing to 28 min.", "r²SCAN relaxation in a fixed cell, 2 runs (20 atoms, 169 k-points, spin-polarised): 4.5 min (1 step) and 6.8 min (4 steps) on 16 vCPUs (Intel Xeon).", "Together these used 21 vCPU-hours."]}}